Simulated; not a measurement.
{"formula": "Mg8PdZn2", "space_group": "C2/m", "property": "electric field gradients and quadrupole couplings", "method": {"name": "r²SCAN", "program": "our DFT code", "known_error": "In our tests on 74 crystals, 83 quadrupole couplings of various elements lay typically 10% from the measured ones, and within 25% four times in five, though small ones can be far off."}, "notes": ["The gradients are for atoms at rest. Vzz is the tensor's principal value of largest size. A coupling is the size of eQVzz/h, for the isotope's tabulated quadrupole moment Q (Stone, IAEA, INDC(NDS)-0833, 2021). A site's number counts its element's sites in the structure's order.", "The gradient at Pd is what is left of large parts that cancel. In our repeats of gradients over 0.3 × 10²¹ V/m² that passed our other checks, our DFT code's and VASP's sizes differed by over a quarter at 3 of 36 sites of Pd and 12 of 55 of Pt."], "caution": "Some of these results are doubtful; see the notes after them.", "values": {"sites": {"Mg1": {"Vzz_1e21_V_per_m2": 1.97, "asymmetry": 0.41, "isotope": "25Mg", "quadrupole_coupling_size_MHz": 9.5, "highest_NQR_line_MHz": 2.76}, "Mg2": {"Vzz_1e21_V_per_m2": -0.56, "asymmetry": 0.37, "isotope": "25Mg", "quadrupole_coupling_size_MHz": 2.68, "highest_NQR_line_MHz": 0.782}, "Mg3": {"Vzz_1e21_V_per_m2": -0.5, "asymmetry": 0.33, "isotope": "25Mg", "quadrupole_coupling_size_MHz": 2.41, "highest_NQR_line_MHz": 0.708}, "Mg4": {"Vzz_1e21_V_per_m2": 0.85, "asymmetry": 1.0, "isotope": "25Mg", "quadrupole_coupling_size_MHz": 4.09, "highest_NQR_line_MHz": 1.08}, "Pd": {"Vzz_1e21_V_per_m2": -2.17, "asymmetry": 0.87, "isotope": "105Pd", "quadrupole_coupling_size_MHz": 34.7, "highest_NQR_line_MHz": 9.38}, "Zn": {"Vzz_1e21_V_per_m2": 2.09, "asymmetry": 0.61, "Vzz_axis": "towards a neighbouring Mg", "isotope": "67Zn", "quadrupole_coupling_size_MHz": 6.16, "highest_NQR_line_MHz": 1.74}}}, "structure": {"cell": {"a": 15.182, "b": 4.582, "c": 6.711, "beta": 114}, "sites": [["Mg", "4i", 0.1032, 0, 0.436], ["Mg", "4i", 0.164, 0, 0.9274], ["Mg", "4i", 0.3169, 0, 0.7462], ["Mg", "4i", 0.4784, 0, 0.2213], ["Pd", "2a", 0, 0, 0], ["Zn", "4i", 0.3173, 0, 0.3283]], "relaxed_in": "r²SCAN", "starting_structure": "a calculated one from the Alexandria database"}, "ground_state": {"method": "r²SCAN", "program": "our DFT code", "energy_above_hull_meV_per_atom": 31, "magnetic_order": "none"}, "notes_on_the_results": {"notes": ["At Zn, a coarser mesh of k-points changes the gradient by 8%.", "At Mg1, Mg2, Mg3, Mg4 and Pd, a coarser mesh of k-points may change the gradient by up to a quarter, or by 0.04 × 10²¹ V/m² where it is small.", "Where the asymmetry is near 1, Vzz's sign and axis say little."]}, "run_times": {"this_property": ["Our DFT code, r²SCAN single point with electric field gradients, 2 runs (11 atoms): 10 s (432 k-points) and 17 s (960 k-points) on 16 vCPUs (AMD EPYC)."]}}